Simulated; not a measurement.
{"formula": "CsLiCu2I4", "space_group": "I222", "property": "spin–orbit splittings at the band edges", "method": {"name": "r²SCAN with spin–orbit coupling", "program": "dft", "known_error": "In our tests on 11 semiconductors with no atom heavier than tellurium, r²SCAN's split-off energies were typically 5% under the measured ones (in Carrier and Wei, arXiv:cond-mat/0403409), while its gaps are usually too narrow, and its spin splittings have had only one test against measurement (Sakano et al., arXiv:1205.3005)."}, "notes": ["The bands, and so the gap, were made self-consistent with spin–orbit coupling, with no atom moved.", "Coordinates of k are in the reciprocal axes of the conventional cell.", "The remaining notes are on the crystal's structure and ground state.", "r²SCAN binds monovalent Cu in halides too weakly against divalent Cu and the metal, by 0.3 to 0.5 eV for each Cu atom in our tests against measurement. So it makes the real CuCl, CuBr and CuI unstable, and halides with less Cu too stable.", "r²SCAN+rVV10 puts Cu's and Ag's filled d levels too high, so such a compound's gap is typically 1 to 2 eV too narrow, and can close."], "structure": {"cell": {"a": 7.184, "b": 8.926, "c": 9.338}, "sites": [["Cs", "2a", 0, 0, 0], ["Li", "2c", 0, 0, 0.5], ["Cu", "4j", 0, 0.5, 0.1337], ["I", "8k", 0.2381, 0.1705, 0.3329]], "relaxed_in": "r²SCAN+rVV10", "starting_structure": "a calculated one from the Alexandria database"}, "values": {"r²SCAN_gap_without_the_coupling_eV": 2.87, "r²SCAN_gap_with_the_coupling_eV": 2.85, "valence_top_at": "near k = (0.08, 0, 1)", "conduction_bottom_at": "Γ", "valence_spin_splitting_meV": 18, "valence_spin_splitting_coefficient_α_eV_Å": 0.14, "conduction_spin_splitting_meV": 0, "conduction_spin_splitting_coefficient_α_eV_Å": "under 0.05"}, "ground_state": {"method": "r²SCAN+rVV10", "program": "dft", "energy_above_hull_meV_per_atom": 73, "magnetic_order": "none"}, "notes_on_the_results": {"notes": ["Without the coupling, neither edge is a threefold level that lies clear of the other bands, so no split-off energy is given.", "Spins at the valence edge: the band's two branches lie 18 meV apart. The edge lies 0.073 Å⁻¹ from the zone-boundary point k = (0, 0, 1), where time reversal makes them meet, and 3.2 meV higher than the band there. Near that point they part by 2αk, with a linear coefficient α of 0.14 eV Å across [0 0 1] and next to nothing along it. The spins turn the opposite way to k as k goes round the point, in Dresselhaus's pattern. Their component along any one axis makes up at most 56% of their squared length, with each direction of k weighted by its splitting squared. Rashba's pattern makes up 0% of the spins' squared length, with the same weights.", "Spins at the conduction edge: the band's two branches lie within 1 meV of each other. Near Γ they have no splitting that is linear in k, or one with a coefficient under 0.05 eV Å. The fit gives about 0.041, which is too small to be resolved here."]}, "run_times": {"this_property": ["r²SCAN single point, 2 runs (8 atoms): 9 s (32 k-points) and 21 s (144 k-points) on 4 vCPUs (Intel Xeon).", "r²SCAN single point with band energies, 2 runs (8 atoms, 32 k-points): 15 s (bands at 15 k-points) and 24 s (bands at 52 k-points) on 4 vCPUs (Intel Xeon).", "r²SCAN+SOC single point with band energies (8 atoms, 32 k-points, with a search for the band edges over many further k-points): 26 s on 16 vCPUs (Intel Xeon).", "Together these used 12 vCPU-minutes."]}}